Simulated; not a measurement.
{"formula": "LiZnBr3", "space_group": "P2_1/m", "property": "band gap", "method": {"name": "HSE06, without phonons or spin–orbit coupling, but for the values that name the coupling", "program": "dft"}, "notes": ["The change that spin–orbit coupling makes to the gap is from HSE06 made self-consistent with it."], "structure": {"cell": {"a": 7.492, "b": 3.859, "c": 9.375, "beta": 100.45}, "sites": [["Li", "2e", 0.1792, 0.25, 0.1355], ["Zn", "2e", 0.301, 0.25, 0.6964], ["Br", "2e", 0.0708, 0.25, 0.8475], ["Br", "2e", 0.5911, 0.25, 0.8482], ["Br", "2e", 0.7449, 0.25, 0.4639]], "relaxed_in": "r²SCAN+rVV10", "starting_structure": "a calculated one from the Alexandria database"}, "values": {"band_gap_eV": 4.74, "gap_type": "direct", "valence_top_at": "Γ", "conduction_bottom_at": "Γ", "least_direct_gap_eV": 4.74, "band_gap_with_spin_orbit_eV": 4.62, "least_direct_gap_with_spin_orbit_eV": 4.62}, "ground_state": {"method": "r²SCAN+rVV10", "program": "dft", "energy_above_hull_meV_per_atom": 29, "band_gap_eV": 4.01, "magnetic_order": "none"}, "notes_on_the_results": {"on_the_method": {"known_error": "In our tests on ten ionic halides to which it gave 4 to 6 eV, HSE06 was 1.1 to 2.6 eV narrower than the measured band gap."}}, "run_times": {"this_property": ["HSE06 single point with band energies, 2 runs (10 atoms, bands at 8 k-points): 14 s (18 k-points) and 16 s (30 k-points) on 16 vCPUs (Intel Xeon).", "r²SCAN+SOC single point with band energies (10 atoms, 30 k-points, with a search for the band edges over many further k-points): 5 s on 16 vCPUs (AMD EPYC).", "HSE06+SOC single point with band energies (10 atoms, 18 k-points, bands at 1 k-point): 44 s on 16 vCPUs (Intel Xeon).", "r²SCAN single point, 2 runs (10 atoms): 10 s (36 k-points) and 18 s (140 k-points) on 4 vCPUs (Intel Xeon).", "r²SCAN single point with band energies (10 atoms, 36 k-points, bands at 100 k-points): 7 s on 16 vCPUs (Intel Xeon).", "r²SCAN single point with band energies (10 atoms, 36 k-points, bands at 5 k-points): 9 s on 4 vCPUs (Intel Xeon).", "Together these used 25 vCPU-minutes."]}}